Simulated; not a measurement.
{"formula": "Mg4Rh3Ag", "space_group": "I4/mmm", "property": "electric field gradients and quadrupole couplings", "method": {"name": "r²SCAN", "program": "dft", "known_error": "In our tests on 74 crystals, 83 quadrupole couplings of various elements lay typically 10% from the measured ones, and within 25% four times in five, though small ones can be far off."}, "notes": ["The gradients are for atoms at rest. Vzz is the tensor's principal value of largest size. A coupling is the size of eQVzz/h, for the isotope's tabulated quadrupole moment Q (Stone, IAEA, INDC(NDS)-0833, 2021). A site's number counts its element's sites in the structure's order."], "caution": "Some of these results are doubtful; see the notes after them.", "structure": {"cell": {"a": 4.423, "c": 12.547}, "sites": [["Mg", "8g", 0, 0.5, 0.1311], ["Rh", "2a", 0, 0, 0], ["Rh", "4e", 0, 0, 0.2494], ["Ag", "2b", 0, 0, 0.5]], "relaxed_in": "r²SCAN", "starting_structure": "a guess, made by putting other elements into another crystal's structure, and relaxing or resizing it with learned potentials"}, "values": {"sites": {"Mg": {"Vzz_1e21_V_per_m2": -0.4, "asymmetry": 0.43, "Vzz_axis": "at right angles to c", "isotope": "25Mg", "quadrupole_coupling_size_MHz": 1.9, "highest_NQR_line_MHz": 0.552}, "Rh1": {"Vzz_1e21_V_per_m2": -4.4, "asymmetry": 0.0}, "Rh2": {"Vzz_1e21_V_per_m2": 1.75, "asymmetry": 0.0}, "Ag": {"Vzz_1e21_V_per_m2": -1.15, "asymmetry": 0.0}}}, "ground_state": {"method": "r²SCAN", "program": "dft", "energy_above_hull_meV_per_atom": 0, "magnetic_order": "none"}, "notes_on_the_results": {"notes": ["At Rh1, Rh2 and Ag, a coarser mesh of k-points may change the gradient by up to a quarter, or by 0.04 × 10²¹ V/m² where it is small."]}, "run_times": {"this_property": ["r²SCAN single point with electric field gradients (8 atoms, 3,200 k-points): 12 s on 16 vCPUs (AMD EPYC).", "r²SCAN single point with electric field gradients (8 atoms, 1,600 k-points): 18 s on 4 vCPUs (AMD EPYC).", "Together these used 4.4 vCPU-minutes."]}}